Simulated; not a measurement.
{"fragment": "SiH2CH3", "formula": "SiCH5", "covered_by": "(CH3)3CN*, 4 in the cell, or 2.4 a nm²", "face": "tetragonal MoSi₂(112)", "about": "Part of a network of reactions for the thermal atomic layer deposition of MoSi2 on itself. The slab was cut from the crystal at rev-vdW-DF2's lattice (a = 3.215, c = 7.867 Å), and is 8.3 Å thick, with its lowest 57% of atoms held and Si outermost. In rev-vdW-DF2 it had the lowest surface energy of 19 endings of 9 low-index faces that aren't polar, each in its smallest cell, at chemical potentials midway between those of the film's equilibria with its two neighbouring solids. In rev-vdW-DF2's tests of this slab with Cl, CO and an adatom, a finer k-mesh than the energies' moved an energy of adsorption by up to 0.02 eV (1.8%), a wider cell (where the site was the same) by 0.03 eV (2.3%), and more held layers by 0.09 eV (7.4%), where the percentages are of those energies' mean size. Its outer atoms shift off their symmetric places, in patterns that lie within 0.02 eV a cell of one another. The film is taken to be this form of the crystal, though it may grow in another, or be amorphous.", "method": "Plane-wave PAW DFT in our DFT code. rev-vdW-DF2 made the structures and vibrations, from starts that learned potentials proposed, and r²SCAN+rVV10, optB88-vdW and RPBE are single points on those structures. optB88-vdW is close kin to rev-vdW-DF2, so their agreement shows little. RPBE has no dispersion, so it binds large fragments too weakly, to the slab and to each other. A star marks what is adsorbed. Energies are electronic, with no zero-point energy unless they say so. PET-MAD ran with D3 dispersion. The slab is Mo32Si80, with its lowest 64 atoms held, in a cell of 1.65 nm² by 27.5 Å, with a dipole correction. Its k-mesh is 2×2 shifted for structures and 2×2 shifted for energies, which are extrapolated from a Gaussian smearing of 0.2 eV. Each energy had a search for lower electronic states. rev-vdW-DF2's also tested for a magnet, and the other methods have spin only where it found one. In a bond or a structure the slab's atoms are marked (s) and the layer's (l), and z is from the slab's highest atom under the layer alone. Atoms count as bonded within 1.22 times the sum of their covalent radii plus 0.1 Å, and hollows of different stacking aren't told apart. Wavenumbers are with the slab held still, so by the reduced mass the stretch of a bond to one of its atoms is too low, by up to about half where that atom is much the lighter. The layer is held still too, so the stretch of a heavy atom's bond to one of its light atoms can be several times too low. The layer's copies are spectators, and whatever the equation names is added to them. Every structure has that same count, which stay whole on the slab but are arranged anew, and its energy is taken against the layer alone, as its own search arranged it, which needn't be the lowest way. What is added can squeeze the spectators into the rest of a small cell, which can cost more than on a wide face at this coverage. Only a metal atom that is added, bare or in a complex, may bond to spectators, and not if one of its ligands is their like. Any other bond to one counts as another species, and so as another step. Whether such a layer would form, or last at a process's temperature, isn't tested here.", "the_layer_alone_in_rev-vdW-DF2": {"copies_by_their_bonds": {"N to 1 Mo and 2 Si": 4}}, "known_errors": ["Against 9 binding energies of H, O and small molecules on Ru, Rh and Ir, derived from measurements, the mean absolute error was 0.33 eV (29% of the mean size) in rev-vdW-DF2, 0.49 (43%) in r²SCAN+rVV10, 0.33 (29%) in optB88-vdW and 0.29 (25%) in RPBE. In rev-vdW-DF2, all of them were too strong. RPBE's error is mostly that of NH₃ and two alkanes, which it binds too weakly or not at all. In rev-vdW-DF2, 7 differences between them of over 0.2 eV (0.61 on average) were 25% off, and 100% had the right sign. So rev-vdW-DF2 missed our pass mark (0.2 eV and 25%, with differences under 50% off and 85% right in sign). Trends between faces are barely tested. No measured case had a halogen, a precursor or a large ligand, or was on Mo or a compound.", "That check is of clean faces. Among spectators only two values were checked, water's binding among O on Ru and CO's barrier to burning among O on Rh (with 0.44 of a layer, against the measured 0.5), and the mean absolute error was 0.18 eV (20% of the mean size) in rev-vdW-DF2, 0.33 (37%) in r²SCAN+rVV10, 0.18 (21%) in optB88-vdW and 0.27 (30%) in RPBE. These are too few for a pass.", "A lower arrangement may exist. A fragment that is no step's reactant has seldom had such a start.", "Of 161 random states and tops on covered faces, a search twice as long from another seed found one lower by over 0.1 eV for 29 (18%), by 1.12 eV at most, and only a higher one for 25. It found one for 1 of the 2 that had none.", "In 14 random cases with no spin in the narrower cells, VASP's r²SCAN+rVV10 gave the saddles' heights over their two ends within 0.008 eV of this program's on average (1.0% of their mean size), and 0.04 eV at worst."], "search": "The learned potential PET-MAD relaxed 72 starts, and then 32 changes to the lowest. Some were set aside, as it broke up (6 starts). Another learned potential relaxed the lowest again. DFT relaxed 4 of the proposed structures.", "reaction": "CH4(g) + SiH4(g) → SiH2CH3* + 1.5 H2(g)", "its_energy_eV": {"covered": {"rev-vdW-DF2": -0.07, "r²SCAN+rVV10": -0.12, "optB88-vdW": -0.13, "RPBE": 0.92, "range": "1.05 eV, 339% of their mean size (0.06 eV without RPBE)", "signs": "differ, but only by RPBE's"}, "clean": {"rev-vdW-DF2": -0.62, "r²SCAN+rVV10": -0.67, "optB88-vdW": -0.66, "RPBE": -0.16}}, "rise_from_the_clean_face_eV": {"rev-vdW-DF2": 0.55, "r²SCAN+rVV10": 0.55, "optB88-vdW": 0.53, "RPBE": 1.08, "range": "0.55 eV, 81% of their mean size (0.02 eV without RPBE)", "signs": "agree"}, "in_rev-vdW-DF2": {"bonded": "Si to 1 Si", "bonded_on_the_clean_face": "Si to 1 Si", "bonds_to_the_slab_Å": {"Si5–Si(s)": [2.42]}, "own_bonds_Å": {"C1–H2": 1.1, "C1–H3": 1.1, "C1–H4": 1.1, "C1–Si5": 1.9, "Si5–H6": 1.49, "Si5–H7": 1.49}, "bader_charge_e": -0.07, "bader_charges_e": {"C1": -0.68, "H2": 0.01, "H3": 0.0, "H4": 0.0, "Si5": 1.92, "H6": -0.66, "H7": -0.66}, "work_function_eV": {"the_layer_alone": 3.35, "with_it": 3.35}, "wavenumbers_cm-1": "82 128 153 180 194 261 426 602 646 670 830 851 901 1225 1408 1416 2170 2186 2944 3026 3057", "to_the_nearest_spectators_Å": ["H6–H(l) 2.00", "Si5–H(l) 2.59", "Si5–H(l) 2.67"], "structure_Å": "C1 0.00 0.00 4.14; H2 0.31 -1.04 4.28; H3 0.56 0.62 4.86; H4 -1.06 0.08 4.39; Si5 0.38 0.71 2.42; H6 -0.35 2.01 2.35; H7 1.81 1.10 2.44; Si(s) 0.06 -0.23 0.21; H(l) -2.08 2.98 2.64; H(l) 1.52 -1.61 2.33; H(l) -2.20 0.26 1.87"}, "notes": ["Some of the clean face's values are from a cell of another width."], "run_times": ["a search for a fragment's layers with the learned potential PET-MAD (224 atoms): 6,146 s on 16 vCPUs (AMD EPYC).", "anneals by molecular dynamics, and relaxations with a learned potential, and not DFT (168 atoms): 145 s on one shared H100.", "relaxations with a learned potential, and not DFT, 2 runs (168 to 175 atoms): 2 to 3 s each on one shared H100.", "rev-vdW-DF2 relaxation of a slab in our DFT code, 6 runs (168 to 175 atoms): 158 to 773 s each on 16 vCPUs (AMD EPYC, Intel Xeon).", "rev-vdW-DF2 single point on a slab in our DFT code, with a search for lower electronic states, 3 runs (168 to 175 atoms): 53 to 752 s each on 16 vCPUs (AMD EPYC, Intel Xeon).", "a search for a fragment's poses with the learned potential PET-MAD (119 atoms): 214 s on 16 vCPUs (AMD EPYC).", "a search for a fragment's poses among spectators with the learned potential PET-MAD (175 atoms): 838 s on 16 vCPUs (AMD EPYC).", "r²SCAN+rVV10 single point on a slab in our DFT code, with a search for lower electronic states, 2 runs (168 to 175 atoms): 129 to 156 s each on 16 vCPUs (AMD EPYC).", "optB88-vdW single point on a slab in our DFT code, with a search for lower electronic states, 2 runs (168 to 175 atoms): 41 to 53 s each on 16 vCPUs (AMD EPYC).", "RPBE single point on a slab in our DFT code, with a search for lower electronic states, 2 runs (168 to 175 atoms): 33 to 41 s each on 16 vCPUs (AMD EPYC).", "rev-vdW-DF2 force constants of an adsorbate by finite differences in our DFT code, 2 runs (175 atoms): 634 to 1,057 s each on 16 vCPUs (AMD EPYC, Intel Xeon)."]}